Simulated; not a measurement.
{"formula": "C4H4N2", "space_group": "P2_1/c", "property": "band gap", "method": {"name": "HSE06, without phonons or spin–orbit coupling, but for the values that name the coupling", "program": "dft", "known_error": "In our tests on crystals of molecules or rare-gas atoms, HSE06's gap was 2 to 4.6 eV narrower than our G₀W₀'s and 3.8 narrower than one measured band gap, though 0.3 above one edge of absorption."}, "notes": ["Coordinates of k are in the reciprocal axes of the conventional cell."], "values": {"band_gap_eV": 4.01, "gap_type": "indirect", "valence_top_at": "Γ", "conduction_bottom_at": "zone-boundary point k = (0.5, 0.5, −0.5)", "least_direct_gap_eV": 4.38, "least_direct_gap_at": "zone-boundary point k = (0.5, 0.5, −0.5)", "band_gap_with_spin_orbit_eV": 4.01}, "structure": {"cell": {"a": 10.927, "b": 3.572, "c": 10.92, "beta": 117.02}, "sites": [["C", "4e", 0.0509, 0.1176, 0.1296], ["C", "4e", 0.1285, 0.1257, 0.0581], ["C", "4e", 0.3705, 0.6193, 0.9412], ["C", "4e", 0.4508, 0.6291, 0.0831], ["H", "4e", 0.0926, 0.2169, 0.2351], ["H", "4e", 0.2337, 0.2264, 0.1078], ["H", "4e", 0.2652, 0.7205, 0.8954], ["H", "4e", 0.4102, 0.7366, 0.1506], ["N", "4e", 0.0783, 0.4918, 0.4283], ["N", "4e", 0.4192, 0.4899, 0.8573]], "relaxed_in": "r²SCAN+rVV10", "starting_structure": "a measured one from the Crystallography Open Database"}, "ground_state": {"method": "r²SCAN+rVV10", "program": "dft", "energy_above_hull_meV_per_atom": 266, "band_gap_eV": 2.74, "magnetic_order": "none"}, "notes_on_the_results": {"notes": ["Spin–orbit coupling doesn't change the gap in r²SCAN on this structure, and so is taken not to change HSE06's.", "The remaining notes are on the crystal's structure and ground state.", "Its volume ends 10% smaller and its cell's b ends 6% shorter than in the measured structure from which it began. The calculation leaves out thermal and zero-point expansion.", "Another structure of this formula, a measured one (COD 4516344) in space group Pna2_1, made of separate C₄H₄N₂ molecules whose atoms are bonded differently, lies 20 meV per atom below the crystal."]}, "run_times": {"this_property": ["HSE06 single point with band energies (40 atoms, 36 k-points, bands at 6 k-points): 32 s on 16 vCPUs (AMD EPYC).", "r²SCAN single point (40 atoms, 32 k-points): 11 s on 4 vCPUs (AMD EPYC).", "r²SCAN single point (40 atoms, 96 k-points): 8 s on 16 vCPUs (AMD EPYC).", "r²SCAN single point with band energies, 2 runs (40 atoms, 32 k-points): 8 s (bands at 22 k-points) and 12 s (bands at 68 k-points) on 16 vCPUs (AMD EPYC).", "r²SCAN+SOC single point with band energies (40 atoms, 32 k-points, with a search for the band edges over many further k-points): 15 s on 16 vCPUs (AMD EPYC).", "Together these used 21 vCPU-minutes.", "Of these, the runs added for a study of the band edges with spin–orbit coupling (methods run: r²SCAN, r²SCAN+SOC) used 12 vCPU-minutes.", "A calculation may also rest on runs that weren't added for it."]}}